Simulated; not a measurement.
{"material": "amorphous Si₇₃Al₁₇Ti₁₀ oxynitride with 33% N", "family": "silicate, aluminate and oxynitride glasses", "design": {"Al": 17, "Mg": 0, "Sr": 0, "La": 0, "Y": 0, "Sc": 0, "Ta": 0, "Ti": 10, "nitrogen": 33}, "nominal_atomic_percent": {"Si": 27.61, "Al": 6.43, "Ti": 3.78, "O": 41.66, "N": 20.52}, "method": "A learned potential (a NEP fitted to r²SCAN) cooled 16 melts of about 400 atoms from 3989 K at 7 K/ps in LAMMPS. Anions were kept from pairing in the melts, and any percentage of N in the name is of the anions. The densities and neighbours are the potential's, at 300 K, over the 16 that stayed amorphous. The mean coordination counts the anions around a cation, which lie within 2.4 Å of Al, 2.1 Å of Si and 2.55 Å of Ti, or 0.1 Å more for nitrogen. The neighbours are counted in the same way. The rest are means over small cells, which the potential quenched faster. r²SCAN in the DFT code relaxed the atoms without spin, in a cell whose volume the potential had set, and HSE06 was run on the result. A gap lies between a cell's highest filled and lowest empty levels at Γ, so tail and defect states count. The formation energy is from the elements' crystals and O₂ and N₂ molecules, with no correction. The quench is many orders of magnitude faster than any real melt's, and the glass has no hydrogen or pores, so a deposited film may be denser or lighter. This composition may crystallise, unmix or lose nitrogen when it is really melted.", "check_against_measurements": {"summary": "This method's density was compared with 56 measurements on bulk silicate, aluminate and oxynitride glasses, of which 23 were new after the potential's last refit. It was 4% low on average and 11% low at worst, in the only glass with Ta, and a change between two glasses was off by 3.7% (root mean square). Only one glass had Ti, and every one with nitrogen also had Mg, Sr, Sc, Y or La. The number density is the same quantity over the known mean mass, so it has the same errors. No deposited film was compared, and nor was any gap, formation energy or coordination number.", "properties": {"density": {"bar": "met", "least_change_taken_as_resolved": "8%"}, "number density": {"bar": "met", "least_change_taken_as_resolved": "8%"}}}, "density_g_per_cm3": {"mean": 2.704, "standard_error": 0.01}, "atoms_per_nm3": {"mean": 78.125, "standard_error": 0.284}, "mean_coordination": {"mean": 4.098, "standard_error": 0.005}, "formation_energy_ev_per_atom": {"mean": -2.259, "standard_error": 0.006}, "r2scan_gap_ev": {"mean": 2.17, "standard_error": 0.208}, "hse06_gap_ev": {"mean": 3.323, "standard_error": 0.202}, "each_glass_density_g_per_cm3": [2.702, 2.728, 2.68, 2.728, 2.677, 2.656, 2.642, 2.748, 2.731, 2.709, 2.682, 2.795, 2.691, 2.724, 2.65, 2.712], "neighbours": {"Al": {"O": {"number": 2.735, "distance_angstrom": 1.811}, "N": {"number": 1.403, "distance_angstrom": 1.896}}, "Si": {"O": {"number": 2.32, "distance_angstrom": 1.639}, "N": {"number": 1.679, "distance_angstrom": 1.732}}, "Ti": {"O": {"number": 2.711, "distance_angstrom": 1.978}, "N": {"number": 2.045, "distance_angstrom": 1.996}}}, "small_cells": {"asked": 6, "relaxed": 6, "with_hse06": 6, "whose_relaxation_ended_early": 0, "with_crystalline_order": 0}, "run_times": ["a learned potential's quench at 7 K/ps in LAMMPS, 4 melts to a run, 4 runs (399 to 402 atoms): 3,617 to 3,711 s each on 4 vCPUs (AMD EPYC).", "a learned potential's quench of 6 small cells in LAMMPS (82 atoms): 282 s on 4 vCPUs (AMD EPYC).", "r²SCAN relaxation, 6 runs (79 to 82 atoms): 19 to 64 s each on 16 vCPUs (AMD EPYC).", "r²SCAN single point, 6 runs (79 to 82 atoms): 8 to 25 s each on 16 vCPUs (AMD EPYC, Intel Xeon).", "HSE06 single point, 6 runs (79 to 82 atoms): 24 to 111 s each on 16 vCPUs (AMD EPYC, Intel Xeon)."]}